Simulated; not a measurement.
{"formula": "TiV2Ni", "space_group": "P4mm", "property": "magnetocrystalline anisotropy and orbital moments", "method": {"name": "r²SCAN with spin–orbit coupling, in the projected form, by second variation, summed by tetrahedra", "program": "dft", "known_error": "On 20 ferromagnetic metals in our tests, given their measured structures and orders, it had the measured easy direction for 16 and the anisotropy constant within a factor of two for 10, but another order can reverse its sign. r²SCAN has no unique form for spins that can tilt. On 60 random magnets with small cells, in the DFT code but with smearing, older PAW data and coarser k-meshes, the spin–orbit part in its multicollinear form, which we trust less, differed from the projected form's by a median of 21%, and had the other sign for 6. In the projected form, second variation came within 10% of self-consistent runs for 56 of the 58 of those that had both."}, "notes": ["The anisotropy is for 0 K, and includes the dipolar energy. We haven't tested the orbital moments against measurements.", "The remaining notes are on the crystal's structure and ground state.", "r²SCAN can give a metal moments that are too large, or that the real one lacks, and can choose the wrong order."], "caution": "Some of these results are doubtful; see the notes after them.", "values": {"anisotropy_constant_MJ_per_m3": -0.015, "anisotropy_energy_meV_per_magnetic_atom": -0.0051, "easy_plane_at_right_angles_to": "c", "direction_is_clear_of_the_k_point_error": false, "orbital_moments_μB": {"spins along c": {"Ti": -0.003, "V1": -0.013}, "spins along a": {"Ti": 0.0, "V1": -0.011}}}, "structure": {"cell": {"a": 3.013, "c": 5.915}, "sites": [["Ti", "1a", 0, 0, 0], ["V", "1a", 0, 0, 0.5016], ["V", "1b", 0.5, 0.5, 0.2691], ["Ni", "1b", 0.5, 0.5, 0.7504]], "relaxed_in": "r²SCAN", "starting_structure": "a calculated one from the Alexandria database"}, "ground_state": {"method": "r²SCAN", "program": "dft", "energy_above_hull_meV_per_atom": null, "magnetic_order": "antiferromagnetic"}, "notes_on_the_results": {"notes": ["In the calculated order, spins are opposed in all of the V1–V1 pairs at 3.01 Å and in none at 4.26 Å. An element's sites are numbered as they come in the structure. The real crystal's pattern can be another.", "Spin–orbit coupling is added to the collinear state by second variation. In r²SCAN the spin moments within atomic spheres are Ti ±0.22, V1 ±1.14 μB.", "The spins come out lying in the plane at right angles to c. Along c they cost 0.0051 meV per magnetic atom more, so K = −0.0153 MJ/m³, to within about 0.0083 from the k-points and how they are summed. K is too near its error, so which direction is easier isn't settled.", "In meV per magnetic atom, the energy along a less that along c is made of −0.0044 from spin–orbit coupling in second variation with smearing, −0.0049 from removing the smearing and +0.0042 from the dipolar fields between the atoms (without a sample's shape). Half the change in each element's spin–orbit energy is Ti +0.0045, V +0.0135, Ni −0.0219. That splits what two elements cause together equally between them, and would add up to the first part if second order were exact. The shares leave out what removing the smearing adds, so they are at best a rough guide to which element causes the anisotropy.", "Orbital moments are means over a site's atoms, projected on orthogonalised (Löwdin) atomic orbitals, in second variation, and positive where parallel to the atom's spin.", "The elements' parts nearly cancel, so second variation may be far off a self-consistent result.", "The dipolar part is summed over the spin density of the run without spin–orbit coupling. It leaves out each atom's field on itself, taking an atom to be all the points that lie nearest to it. With touching spheres as the atoms, it would be +0.0043 meV per magnetic atom, in place of +0.0042.", "In its projected form, r²SCAN sees the spin density only along the direction that is being tested, so a tilt of the spins away from that direction has no exchange field.", "The finest k-mesh has 3,456 points. The directions' energies are summed on it by tetrahedra, which have no smearing but converge more slowly with the k-mesh. The density, the spin and orbital moments and the elements' shares have a Gaussian smearing of 0.1 eV. The PAW data and the cutoff, of 528 eV, are the defaults of the DFT code.", "The remaining notes are on the crystal's structure and ground state.", "The energy above the hull isn't given."]}, "run_times": {"this_property": ["r²SCAN single point (8 atoms, 432 k-points, spin-polarised): 47 s on 4 vCPUs (Intel Xeon).", "NumPy and SciPy, dipolar sum over the spin density: 5 s on 4 vCPUs (Intel Xeon).", "r²SCAN single point with force-theorem magnetic anisotropy, continued from the converged state (8 atoms, 432 k-points, 3,456-point k-mesh for the non-self-consistent bands, spin-polarised): 4.9 min on 4 vCPUs (Intel Xeon).", "Together these used 23 vCPU-minutes."]}}